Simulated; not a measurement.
{"fragment": "CCC(CH2)CO", "formula": "C5H2O", "face": "Ru(10-15)", "about": "Part of a network of reactions for the thermal atomic layer deposition of Ru on itself. The slab was cut from the crystal at rev-vdW-DF2's lattice (a = 2.711, c = 4.276 Å), and is 7.2 Å thick, with its lowest 50% of atoms held. It has narrow (0001) terraces, between steps of both close-packed sorts. In rev-vdW-DF2's tests of this slab with Cl, CO and an adatom, a finer k-mesh than the energies' moved an energy of adsorption by up to 0.01 eV (0.6%), a wider cell (where the site was the same) by 0.01 eV (0.6%), and more held layers by 0.13 eV (7.0%), where the percentages are of those energies' mean size.", "method": "Plane-wave PAW DFT. rev-vdW-DF2 made the structures and vibrations, from starts that learned potentials proposed, and r²SCAN+rVV10, optB88-vdW and RPBE are single points on those structures. optB88-vdW is close kin to rev-vdW-DF2, so their agreement shows little, and RPBE has no dispersion, so it binds large fragments too weakly. A star marks what is adsorbed. Each fragment is alone in its cell on a clean face, where a film that grows is crowded and rough. Energies are electronic, with no zero-point energy unless they say so. The slab is Ru80, with its lowest 40 atoms held, in a cell of 1.35 nm² by 22.5 Å, with a dipole correction. Its k-mesh is 2×2 shifted for structures and 3×3 for energies, which are extrapolated from a Gaussian smearing of 0.2 eV. Each energy had a search for lower electronic states. rev-vdW-DF2's also tested for a magnet, and the other methods have spin only where it found one. Free molecules and solids were relaxed in rev-vdW-DF2 too, in cells and meshes of their own, and each method has one cutoff for them and the slab. Atoms count as bonded within 1.22 times the sum of their covalent radii plus 0.1 Å, and hollows of different stacking aren't told apart. Wavenumbers are with the slab held still, so by the reduced mass the stretch of a bond to one of its atoms is too low, by up to about half where that atom is much the lighter.", "search": "The learned potential PET-MAD relaxed 112 starts, which were made by docking it at random sites. It then tried 96 changes to the lowest. Another learned potential relaxed 144 more starts. DFT relaxed 4 of the proposed structures.", "known_errors": ["Against 9 binding energies of H, O and small molecules on Ru, Rh and Ir, derived from measurements, the mean absolute error was 0.33 eV (29% of the mean size) in rev-vdW-DF2, 0.49 (43%) in r²SCAN+rVV10, 0.33 (29%) in optB88-vdW and 0.29 (25%) in RPBE. In rev-vdW-DF2, all of them were too strong. RPBE's error is mostly that of NH₃ and two alkanes, which it binds too weakly or not at all. In rev-vdW-DF2, 7 differences between them of over 0.2 eV (0.61 on average) were 25% off, and 100% had the right sign. So rev-vdW-DF2 missed our pass mark (0.2 eV and 25%, with differences under 50% off and 85% right in sign). Trends between faces are barely tested. No measured case had a halogen, a precursor or a large ligand, or was on Mo or a compound.", "A random 75 early fragments were searched again, about three times as hard and from another seed. In rev-vdW-DF2 that found a state over 0.1 eV lower (3% of a mean formation energy) in 6 of them, by at most 0.8 eV. The larger ones among them had had about 50 to 65 starts on PET-MAD, where later ones have 112."], "first_starts_that_became_something_else_on_PET-MAD": {"CCCH2CCO*": 2}, "formation_energy_eV": {"reaction": "5 CH4(g) + H2O(g) → CCC(CH2)CO* + 10 H2(g)", "rev-vdW-DF2": 4.89, "r²SCAN+rVV10": 5.45, "optB88-vdW": 5.04, "RPBE": 7.08, "range": "2.19 eV, 39% of their mean size (0.56 eV without RPBE)", "signs": "agree"}, "in_rev-vdW-DF2": {"bonded": "C to 4 Ru; C to 2 Ru (×2); C to 1 Ru (×2); O to 1 Ru", "bonds_to_the_slab_Å": {"C1–Ru(s)": [2.04, 2.1, 2.27, 2.31], "C2–Ru(s)": [2.08, 2.18], "C3–Ru(s)": [2.51], "C4–Ru(s)": [2.2], "C7–Ru(s)": [2.04, 2.43], "O8–Ru(s)": [2.08]}, "own_bonds_Å": {"C1–C2": 1.42, "C2–C3": 1.45, "C3–C4": 1.44, "C4–H5": 1.1, "C4–H6": 1.09, "C3–C7": 1.49, "C7–O8": 1.29}, "bader_charge_e": -1.42, "bader_charges_e": {"C1": -0.52, "C2": -0.24, "C3": -0.06, "C4": -0.15, "H5": 0.03, "H6": 0.05, "C7": 0.52, "O8": -1.04}, "work_function_eV": {"clean": 4.87, "with_it": 4.9}, "d_band_centre_of_the_bonded_atoms_when_clean_eV": -1.44, "largest_move_of_a_slab_atom_Å": 0.1, "wavenumbers_cm-1": "141 184 247 277 288 312 348 381 404 496 552 613 670 689 856 904 943 1154 1194 1294 1302 1398 2970 3070", "poses_and_their_eV_above_it_on_the_structures_mesh": [["C to 4 Ru; C to 2 Ru (×2); C to 1 Ru (×2); O to 1 Ru", 0.0], ["C to 3 Ru; C to 2 Ru (×2); C to 1 Ru (×2); O to 1 Ru", 0.25]], "structure_Å": "C1 0.00 0.00 0.12; C2 -1.25 0.56 0.49; C3 -1.30 1.93 0.97; C4 -2.51 2.58 1.40; H5 -3.21 1.94 1.95; H6 -2.38 3.57 1.85; C7 0.04 2.59 1.00; O8 0.22 3.72 1.59; Ru(s) -0.76 1.47 -1.44; Ru(s) -0.42 -1.28 -1.50; Ru(s) 1.52 1.73 -0.09; Ru(s) 1.78 -0.99 -0.11; Ru(s) -2.84 -0.14 -0.66; Ru(s) -3.13 2.61 -0.71; Ru(s) 1.24 4.40 -0.09"}, "run_times": ["a search for a fragment's poses with the learned potential PET-MAD (88 atoms): 609 s on 16 vCPUs (AMD EPYC).", "relaxations with a learned potential, and not DFT (88 atoms): 26 s on one shared H100.", "rev-vdW-DF2 relaxation of a slab, 5 runs (80 to 88 atoms): 45 to 722 s each on 16 vCPUs (AMD EPYC, Intel Xeon).", "rev-vdW-DF2 single point on a slab, with a search for lower electronic states, 3 runs (80 to 88 atoms): 29 to 472 s each on 16 vCPUs (AMD EPYC).", "r²SCAN+rVV10 single point on a slab, with a search for lower electronic states, 2 runs (80 to 88 atoms): 156 to 226 s each on 16 vCPUs (AMD EPYC).", "optB88-vdW single point on a slab, with a search for lower electronic states, 2 runs (80 to 88 atoms): 54 to 71 s each on 16 vCPUs (AMD EPYC).", "RPBE single point on a slab, with a search for lower electronic states, 2 runs (80 to 88 atoms): 37 to 77 s each on 16 vCPUs (AMD EPYC).", "rev-vdW-DF2 force constants of an adsorbate by finite differences in the DFT code, 2 runs (88 atoms): 587 to 599 s each on 16 vCPUs (AMD EPYC)."]}